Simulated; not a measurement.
{"formula": "Sc5Ge3S", "space_group": "P6_3/mcm", "property": "surface energy and work function", "of": {"face": "(1 0 -1 0)", "termination": "Ge, with Sc at 0.46 Å beneath it as cut"}, "method": {"name": "r²SCAN on a slab", "program": "dft", "known_error": "In our r²SCAN tests, work functions were 0.2 eV too low on average and up to 0.7 (37 faces of 16 crystals), and five elements' mean surface energies within 21% of measurement; compounds' are untested."}, "notes": ["The slab was started in the crystal's magnetic order, and no other was tried at the face.", "The surface stress is rough: in our test on one face of a metal, it went from 0.8 to 1.9 N/m with the mesh and the thickness.", "The cut breaks 24.3 Sc–Ge (2.82 to 2.90 Å) and 16.2 Sc–Sc (3.43 Å) bonds per nm², for the two new faces together.", "The slab is bare and stoichiometric. A learned potential (PET-OMat) chose its cut and starting positions, from which r²SCAN relaxed it. A reconstruction may have been missed, and no other thickness was tried."], "values": {"surface_energy_J_per_m2": 1.46, "work_function_eV": 4.68, "tensile_surface_stress_averaged_over_directions_N_per_m": 1.0, "outer_atoms_move_out_from_slab_middle_A": {"Ge": -0.06}}, "structure": {"cell": {"a": 8.064, "c": 6.116}, "sites": [["Sc", "4d", "1/3", "2/3", 0], ["Sc", "6g", 0.2513, 0, 0.25], ["Ge", "6g", 0.6005, 0, 0.25], ["S", "2b", 0, 0, 0]], "relaxed_in": "r²SCAN", "starting_structure": "a guess, made by putting other elements into another crystal's structure, and relaxing or resizing it with learned potentials", "slab": {"atoms": 36, "thickness_A": 14.0, "surface_cell": {"a": 6.12, "b": 8.06, "gamma": 90.0}}}, "ground_state": {"method": "r²SCAN", "program": "dft", "energy_above_hull_meV_per_atom": 0, "magnetic_order": "none"}, "notes_on_the_results": {"notes": ["Another cut of this face gives 1.5 J/m², as the mean of its two sides."]}, "run_times": {"this_property": ["The learned potential PET-OMat, first guess at the structure, which DFT may not use (18 atoms): 10 s on 4 vCPUs (AMD EPYC).", "The learned potential PET-OMat, screening and relaxations of candidate slabs, 4 runs: from 62 s (at most 96 atoms, 1 face) to 3.1 min (at most 96 atoms, 11 faces) on 16 vCPUs (AMD EPYC), summing to 7.1 min.", "r²SCAN relaxation in a fixed cell, 5 runs (spin-polarised, cell with vacuum): from 60 s (36 atoms, 25 k-points, 4 steps) to 4.6 min (90 atoms, 12 k-points, 6 steps) on 16 vCPUs (AMD EPYC), summing to 13 min.", "r²SCAN single point, 9 runs (spin-polarised): from 47 s (18 atoms, 539 k-points) to 6.1 min (90 atoms, 24 k-points, cell with vacuum) on 16 vCPUs (AMD EPYC), summing to 28 min.", "Together these used 13 vCPU-hours.", "These runs were for 5 cuts of its faces together."]}}